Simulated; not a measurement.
{"formula": "LaNi2Cu9", "space_group": "I4_1/amd", "property": "plasma frequency and Fermi velocity", "method": {"name": "r²SCAN", "program": "The DFT code and BoltzTraP2 26.3.1", "known_error": "In our tests on 28 metals, its plasma frequencies missed the measured ones by 13% in the median and were mostly too high, most of all in the magnets Fe and FeSn, at 1.7 and 2.6 times the measured."}, "notes": ["BoltzTraP2 interpolated the bands from 3272 irreducible k-points. The sums over the Fermi surface are at 300 K, without spin–orbit coupling. The plasma frequency is Drude's, unscreened. All electrons are taken to have one mean free path λ, which isn't calculated. Correlations that make electrons heavier are left out."], "values": {"plasma_frequency_eV": 3.38, "rms_fermi_velocity_1e5_m_per_s": 3.45, "resistivity_times_mean_free_path_1e-16_ohm_m2": 16.0, "lowest_plasma_frequency_eV": 3.3, "highest_plasma_frequency_eV": 3.54, "resistivity_times_mean_free_path_along_best_axis_1e-16_ohm_m2": 14.6, "resistivity_times_mean_free_path_along_worst_axis_1e-16_ohm_m2": 16.8}, "structure": {"origin_choice": 2, "cell": {"a": 9.97, "c": 6.451}, "sites": [["La", "4a", 0, 0.75, 0.125], ["Ni", "8d", 0, 0, 0.5], ["Cu", "4b", 0, 0.25, 0.375], ["Cu", "32i", 0.1244, 0.0446, 0.1886]], "relaxed_in": "r²SCAN", "starting_structure": "a calculated one from the Alexandria database"}, "ground_state": {"method": "r²SCAN", "program": "dft", "energy_above_hull_meV_per_atom": 49, "magnetic_order": "none"}, "notes_on_the_results": {"notes": ["The plasma frequency is 3.30 eV in the ab plane and 3.54 along c, with a root mean square of 3.38. On their own k-mesh, these sums have 0.49 states per eV and atom at the Fermi level.", "The resistivity times λ is 16.8 × 10⁻¹⁶ Ω m² in the ab plane and 14.6 along c, with a harmonic mean of 16.0."]}, "run_times": {"this_property": ["r²SCAN single point with band energies, 23 runs (24 atoms, 160 k-points): from 20 s (bands at 36 k-points) to 3.5 min (bands at 363 k-points) on 16 vCPUs, summing to 39 min.", "BoltzTraP2, band interpolation and Boltzmann transport, 5 runs (24 atoms, 10 bands): from 2 s (36 irreducible k-points) to 11 s (1,188 irreducible k-points) on 4 vCPUs (Intel Xeon), summing to 22 s.", "BoltzTraP2, band interpolation and Boltzmann transport (24 atoms, 10 bands, 3,272 irreducible k-points): 58 s on 32 vCPUs (AMD EPYC).", "Together these used 11 vCPU-hours."]}}